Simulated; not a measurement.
{"series": "Loss of X from SbX3 as a radical, in the gas", "what_changes": "the ligand X", "about": "These values are gathered from the members' own records, and the series may have further members that aren't given here. A pair of members is compared in the methods that have both. The methods disagree on it if two put it in opposite orders, each by more than any stated margin, and it's otherwise too close to tell if one is within that margin. Signs are counted likewise. A percentage is null where the mean size is within the margin. Agreement between methods doesn't show that they're right.", "quantities": [{"quantity": "the reaction's enthalpy at 298 K, in kJ/mol", "methods_and_checks": ["Single points, in Gaussian bases, on PBE0-D3(BJ) structures, with shared vibrational and spin–orbit terms. CCSD(T) is in a triple-zeta basis, with MP2's correction to quadruple zeta. A member may never have been made. The check that follows covers only the members that are marked as within it. On 36 measured main-group bond enthalpies (nearly all to H, halogens or alkyls, and none of them to Ga or In), ωB97M-V is off by a mean of 10 kJ/mol (3.1%), and passes the marks that were set beforehand."], "members": [{"member": "SbH3 (X = H)", "note": "It's within the check.", "ωB97M-V": 274.9, "PBE0-D3(BJ)": 269.1, "r²SCAN-D4": 270.4, "ωB97M(2)": 278.4, "CCSD(T)": 277.3}, {"member": "SbMe3 (X = Me)", "note": "It's within the check.", "ωB97M-V": 249.1, "PBE0-D3(BJ)": 244.5, "r²SCAN-D4": 228.2, "ωB97M(2)": 255.4, "CCSD(T)": 248.5}, {"member": "SbEt3 (X = Et)", "note": "It's within the check.", "ωB97M-V": 233.8, "PBE0-D3(BJ)": 226.9, "r²SCAN-D4": 210.2, "ωB97M(2)": 241.8, "CCSD(T)": 237.2}, {"member": "Sb(nPr)3 (X = nPr, propyl)", "note": "It's within the check.", "ωB97M-V": 237.0, "PBE0-D3(BJ)": 229.8, "r²SCAN-D4": 213.3, "ωB97M(2)": 245.3, "CCSD(T)": 240.8}, {"member": "Sb(iPr)3 (X = iPr, isopropyl)", "note": "It's within the check.", "ωB97M-V": 217.8, "PBE0-D3(BJ)": 208.3, "r²SCAN-D4": 191.0, "ωB97M(2)": 227.4, "CCSD(T)": 224.6}, {"member": "Sb(iBu)3 (X = iBu, isobutyl)", "note": "It's within the check.", "ωB97M-V": 239.3, "PBE0-D3(BJ)": 231.9, "r²SCAN-D4": 214.4, "ωB97M(2)": 246.7, "CCSD(T)": 242.0}, {"member": "Sb(tBu)3 (X = tBu, tert-butyl)", "note": "It's within the check.", "ωB97M-V": 196.4, "PBE0-D3(BJ)": 182.7, "r²SCAN-D4": 164.4, "ωB97M(2)": 206.7, "CCSD(T)": 205.1}, {"member": "Sb(CF3)3 (X = CF3, trifluoromethyl)", "note": "It's within the check.", "ωB97M-V": 229.5, "PBE0-D3(BJ)": 213.4, "r²SCAN-D4": 210.4, "ωB97M(2)": 230.9, "CCSD(T)": 226.0}, {"member": "Sb(vinyl)3 (X = vinyl, vinyl)", "ωB97M-V": 266.1, "PBE0-D3(BJ)": 256.5, "r²SCAN-D4": 236.4, "ωB97M(2)": 274.4, "CCSD(T)": 267.9}, {"member": "SbPh3 (X = Ph)", "ωB97M-V": 289.8, "PBE0-D3(BJ)": 280.9, "r²SCAN-D4": 259.9, "ωB97M(2)": 300.1, "CCSD(T)": 292.4}, {"member": "Sb(SiH3)3 (X = SiH3, silyl)", "note": "It's within the check.", "ωB97M-V": 250.8, "PBE0-D3(BJ)": 248.6, "r²SCAN-D4": 233.8, "ωB97M(2)": 255.6, "CCSD(T)": 249.5}, {"member": "Sb(SiMe3)3 (X = SiMe3, trimethylsilyl)", "note": "It's within the check.", "ωB97M-V": 272.9, "PBE0-D3(BJ)": 265.5, "r²SCAN-D4": 248.8, "ωB97M(2)": 276.5, "CCSD(T)": 271.9}, {"member": "SbF3 (X = F)", "note": "It's within the check.", "ωB97M-V": 483.3, "PBE0-D3(BJ)": 472.6, "r²SCAN-D4": 487.3, "ωB97M(2)": 486.2, "CCSD(T)": 481.8}, {"member": "SbBr3 (X = Br)", "note": "It's within the check.", "ωB97M-V": 255.3, "PBE0-D3(BJ)": 269.2, "r²SCAN-D4": 271.1, "ωB97M(2)": 268.0, "CCSD(T)": 263.1}, {"member": "SbI3 (X = I)", "note": "It's within the check.", "ωB97M-V": 183.3, "PBE0-D3(BJ)": 202.4, "r²SCAN-D4": 196.9, "ωB97M(2)": 199.9, "CCSD(T)": 195.3}, {"member": "Sb(NCO)3 (X = NCO, isocyanato)", "ωB97M-V": 326.8, "PBE0-D3(BJ)": 326.1, "r²SCAN-D4": 319.9, "ωB97M(2)": 337.7, "CCSD(T)": 330.1}, {"member": "Sb(NH2)3 (X = NH2, amido)", "ωB97M-V": 288.6, "PBE0-D3(BJ)": 280.1, "r²SCAN-D4": 272.6, "ωB97M(2)": 295.8, "CCSD(T)": 287.8}, {"member": "Sb(NHMe)3 (X = NHMe, methylamido)", "ωB97M-V": 256.0, "PBE0-D3(BJ)": 246.2, "r²SCAN-D4": 236.0, "ωB97M(2)": 264.9, "CCSD(T)": 260.7}, {"member": "Sb(NHtBu)3 (X = NHtBu, tert-butylamido)", "ωB97M-V": 259.0, "PBE0-D3(BJ)": 246.1, "r²SCAN-D4": 233.8, "ωB97M(2)": 266.3, "CCSD(T)": 261.2}, {"member": "Sb(NMe2)3 (X = NMe2, dimethylamido)", "ωB97M-V": 230.6, "PBE0-D3(BJ)": 219.1, "r²SCAN-D4": 205.8, "ωB97M(2)": 240.2, "CCSD(T)": 237.7}, {"member": "Sb(NEtMe)3 (X = NEtMe, ethylmethylamido)", "ωB97M-V": 230.3, "PBE0-D3(BJ)": 218.0, "r²SCAN-D4": 203.9, "ωB97M(2)": 239.1, "CCSD(T)": 237.6}, {"member": "Sb(NEt2)3 (X = NEt2, diethylamido)", "ωB97M-V": 227.1, "PBE0-D3(BJ)": 215.2, "r²SCAN-D4": 200.1, "ωB97M(2)": 235.7, "CCSD(T)": 234.7}, {"member": "Sb(NiPr2)3 (X = NiPr2, diisopropylamido)", "ωB97M-V": 203.0, "PBE0-D3(BJ)": 187.8, "r²SCAN-D4": 168.2, "ωB97M(2)": 205.8}, {"member": "Sb(OH)3 (X = OH, hydroxo)", "ωB97M-V": 376.5, "PBE0-D3(BJ)": 366.4, "r²SCAN-D4": 370.4, "ωB97M(2)": 383.7, "CCSD(T)": 377.6}, {"member": "Sb(OMe)3 (X = OMe, methoxo)", "ωB97M-V": 313.2, "PBE0-D3(BJ)": 299.1, "r²SCAN-D4": 297.8, "ωB97M(2)": 323.6, "CCSD(T)": 323.5}, {"member": "Sb(OEt)3 (X = OEt, ethoxo)", "ωB97M-V": 316.0, "PBE0-D3(BJ)": 300.1, "r²SCAN-D4": 299.4, "ωB97M(2)": 327.4, "CCSD(T)": 328.0}, {"member": "Sb(OiPr)3 (X = OiPr, isopropoxo)", "ωB97M-V": 324.4, "PBE0-D3(BJ)": 309.0, "r²SCAN-D4": 306.7, "ωB97M(2)": 333.7, "CCSD(T)": 334.0}, {"member": "Sb(OtBu)3 (X = OtBu, tert-butoxo)", "ωB97M-V": 322.1, "PBE0-D3(BJ)": 305.4, "r²SCAN-D4": 303.5, "ωB97M(2)": 330.7, "CCSD(T)": 330.8}, {"member": "Sb(OSiMe3)3 (X = OSiMe3, trimethylsiloxo)", "ωB97M-V": 400.7, "PBE0-D3(BJ)": 388.4, "r²SCAN-D4": 383.3, "ωB97M(2)": 408.7, "CCSD(T)": 409.7}, {"member": "Sb(SH)3 (X = SH, sulfanyl)", "ωB97M-V": 247.4, "PBE0-D3(BJ)": 251.0, "r²SCAN-D4": 245.1, "ωB97M(2)": 251.9, "CCSD(T)": 244.7}, {"member": "Sb(SMe)3 (X = SMe, methanethiolato)", "ωB97M-V": 234.7, "PBE0-D3(BJ)": 236.3, "r²SCAN-D4": 228.7, "ωB97M(2)": 242.0, "CCSD(T)": 236.7}], "agreement": {"margin": 4.0, "all methods": {"on_each_member's_sign": {"agree": 31, "disagree": 0}, "on_each_pair's_order": {"agree": 400, "disagree": 17, "too_close_to_tell": 48}}, "PBE0-D3(BJ) against ωB97M-V": {"on_each_member's_sign": {"agree": 31, "disagree": 0}, "on_each_pair's_order": {"agree": 430, "disagree": 6, "too_close_to_tell": 29}, "mean_difference": -7.71, "mean_absolute_difference_as_percent_of_the_mean_size": 3.7, "mean_absolute_difference_in_changes_between_members_as_percent_of_their_mean_size": 12.6}, "r²SCAN-D4 against ωB97M-V": {"on_each_member's_sign": {"agree": 31, "disagree": 0}, "on_each_pair's_order": {"agree": 416, "disagree": 11, "too_close_to_tell": 38}, "mean_difference": -16.9, "mean_absolute_difference_as_percent_of_the_mean_size": 7.0, "mean_absolute_difference_in_changes_between_members_as_percent_of_their_mean_size": 20.4}, "ωB97M(2) against ωB97M-V": {"on_each_member's_sign": {"agree": 31, "disagree": 0}, "on_each_pair's_order": {"agree": 435, "disagree": 0, "too_close_to_tell": 30}, "mean_difference": 7.9, "mean_absolute_difference_as_percent_of_the_mean_size": 2.9, "mean_absolute_difference_in_changes_between_members_as_percent_of_their_mean_size": 5.3}, "CCSD(T) against ωB97M-V": {"on_each_member's_sign": {"agree": 30, "disagree": 0}, "on_each_pair's_order": {"agree": 399, "disagree": 0, "too_close_to_tell": 36}, "mean_difference": 4.18, "mean_absolute_difference_as_percent_of_the_mean_size": 1.8, "mean_absolute_difference_in_changes_between_members_as_percent_of_their_mean_size": 7.9}}}, {"quantity": "the length of the bond that breaks, in Å", "methods_and_checks": ["Relaxed in PBE0-D3(BJ), in the DFT code. On 33 measured gas-phase bond lengths, PBE0-D3(BJ) is off by a mean of 0.009 Å (0.5%), and passes the marks that were set beforehand."], "members": [{"member": "SbH3 (X = H)", "PBE0-D3(BJ)": 1.708}, {"member": "SbMe3 (X = Me)", "PBE0-D3(BJ)": 2.156}, {"member": "SbEt3 (X = Et)", "PBE0-D3(BJ)": 2.174}, {"member": "Sb(nPr)3 (X = nPr, propyl)", "PBE0-D3(BJ)": 2.172}, {"member": "Sb(iPr)3 (X = iPr, isopropyl)", "PBE0-D3(BJ)": 2.191}, {"member": "Sb(iBu)3 (X = iBu, isobutyl)", "PBE0-D3(BJ)": 2.18}, {"member": "Sb(tBu)3 (X = tBu, tert-butyl)", "PBE0-D3(BJ)": 2.224}, {"member": "Sb(CF3)3 (X = CF3, trifluoromethyl)", "PBE0-D3(BJ)": 2.224}, {"member": "Sb(vinyl)3 (X = vinyl, vinyl)", "PBE0-D3(BJ)": 2.14}, {"member": "SbPh3 (X = Ph)", "PBE0-D3(BJ)": 2.147}, {"member": "Sb(SiH3)3 (X = SiH3, silyl)", "PBE0-D3(BJ)": 2.566}, {"member": "Sb(SiMe3)3 (X = SiMe3, trimethylsilyl)", "PBE0-D3(BJ)": 2.568}, {"member": "SbF3 (X = F)", "PBE0-D3(BJ)": 1.886}, {"member": "SbBr3 (X = Br)", "PBE0-D3(BJ)": 2.494}, {"member": "SbI3 (X = I)", "PBE0-D3(BJ)": 2.716}, {"member": "Sb(NCO)3 (X = NCO, isocyanato)", "PBE0-D3(BJ)": 2.021}, {"member": "Sb(NH2)3 (X = NH2, amido)", "PBE0-D3(BJ)": 2.031}, {"member": "Sb(NHMe)3 (X = NHMe, methylamido)", "PBE0-D3(BJ)": 2.032}, {"member": "Sb(NHtBu)3 (X = NHtBu, tert-butylamido)", "PBE0-D3(BJ)": 2.051}, {"member": "Sb(NMe2)3 (X = NMe2, dimethylamido)", "PBE0-D3(BJ)": 2.039}, {"member": "Sb(NEtMe)3 (X = NEtMe, ethylmethylamido)", "PBE0-D3(BJ)": 2.042}, {"member": "Sb(NEt2)3 (X = NEt2, diethylamido)", "PBE0-D3(BJ)": 2.041}, {"member": "Sb(NiPr2)3 (X = NiPr2, diisopropylamido)", "PBE0-D3(BJ)": 2.041}, {"member": "Sb(OH)3 (X = OH, hydroxo)", "PBE0-D3(BJ)": 1.962}, {"member": "Sb(OMe)3 (X = OMe, methoxo)", "PBE0-D3(BJ)": 1.96}, {"member": "Sb(OEt)3 (X = OEt, ethoxo)", "PBE0-D3(BJ)": 1.96}, {"member": "Sb(OiPr)3 (X = OiPr, isopropoxo)", "PBE0-D3(BJ)": 1.959}, {"member": "Sb(OtBu)3 (X = OtBu, tert-butoxo)", "PBE0-D3(BJ)": 1.968}, {"member": "Sb(OSiMe3)3 (X = OSiMe3, trimethylsiloxo)", "PBE0-D3(BJ)": 1.942}, {"member": "Sb(SH)3 (X = SH, sulfanyl)", "PBE0-D3(BJ)": 2.43}, {"member": "Sb(SMe)3 (X = SMe, methanethiolato)", "PBE0-D3(BJ)": 2.425}]}]}